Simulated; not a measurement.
{"formula": "Zr6Fe23", "space_group": "Fm-3m", "property": "orbital make-up of the electronic states", "method": {"name": "r²SCAN, with Löwdin's projections of the states", "program": "our DFT code", "known_error": "In our tests on 61 crystals, our DFT code and VASP agreed within 0.05 eV on a centre and 1 point on a share nine times in ten, but another choice of orbitals often changes a share by 10 to 60% of itself, and typically moves a centre by 0.1 eV, or by 0.3 for an early metal's d and 0.7 for a metal's p."}, "notes": ["Our DFT code projects the states on free atoms' orbitals, made orthogonal by Löwdin's method, and our own script averages over energy, so counts and shares are approximate.", "A shell's centre is the mean energy of the middle 80% of its filled states, over all its element's atoms, and its marks are the means around their 10% and 90% points. Its count includes its share of the bonds, so a formally empty shell has one too.", "Energies are from the Fermi level, and states are counted down to −12 eV, or −17 for Zr 4d. A shell may have gaps between its marks, so its centre is a mean and needn't be a level. Weight in a distant band can pull a mark far out, and the centre too.", "Densities of states are of both spins, and are converged to about 5%, except beside narrow peaks and in dips. Those at the Fermi level are averaged over about 0.1 eV, so beside a steep edge they take in its tail.", "The rest of the states lies in shells that aren't named, such as most elements' outer s, or in no orbital, as between the atoms. Most metals' empty p shells aren't projected on, so their neighbours' counts and shares take in part of that weight.", "The remaining notes are on the crystal's structure and ground state.", "r²SCAN puts the magnetic metals Cr, Fe and Co too low in energy beside many of their compounds, so one that has been made can seem unstable, most of all where that element is among its competing phases.", "r²SCAN can give a metal moments that are too large, or that the real one lacks, and can choose the wrong order."], "values": {"filled_shells": {"Zr 4d": {"electrons_per_atom": 3.1, "centre_eV": -2.13, "lower_mark_eV": -4.4, "upper_mark_eV": -0.6}, "Fe 3d": {"electrons_per_atom": 6.8, "centre_eV": -2.55, "lower_mark_eV": -4.5, "upper_mark_eV": -0.9}}, "states_at_the_fermi_level_per_eV_per_atom": 0.58, "mean_states_per_eV_per_atom_in_ranges_from_the_fermi_level": {"−1.5 to 0 eV": 1.16, "−0.3 to 0 eV": 0.64, "0 to 0.3 eV": 0.54, "0 to 1.5 eV": 0.85}, "shares_at_the_fermi_level_percent": {"Fe 3d": 67, "Zr 4d": 18, "the rest": 15}, "states_at_the_fermi_level_per_eV_per_atom_of_its_element": {"Zr 4d": 0.51, "Fe 3d": 0.49}}, "structure": {"cell": {"a": 11.749}, "sites": [["Zr", "24e", 0.2956, 0, 0], ["Fe", "4a", 0, 0, 0], ["Fe", "24d", 0, 0.25, 0.25], ["Fe", "32f", 0.1215, 0.1215, 0.1215], ["Fe", "32f", 0.3267, 0.3267, 0.3267]], "relaxed_in": "r²SCAN", "starting_structure": "a calculated one from the Materials Project"}, "ground_state": {"method": "r²SCAN", "program": "our DFT code", "energy_above_hull_meV_per_atom": 5, "magnetic_order": "ferrimagnetic"}, "notes_on_the_results": {"notes": ["Within 1.5 eV of the Fermi level the density of states, per eV and atom and averaged over about 0.1 eV, is highest (2.21) at the lower end of that range. Within 1.5 eV of the Fermi level it is lowest (0.33) at −0.40 eV."]}, "run_times": {"this_property": ["Our DFT code, r²SCAN single point with density of states (29 atoms, 6×6×6 k-mesh, 10×10×10 k-mesh for the density of states, spin-polarised): 2.4 min on 16 vCPUs (AMD EPYC)."]}}